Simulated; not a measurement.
{"formula": "YbInBr4", "space_group": "P2/m", "property": "band gap", "method": {"name": "HSE06, without phonons or spin–orbit coupling", "program": "dft", "known_error": "In our tests HSE06 left no gap in two magnets that are measured to have one of about 1 eV or more."}, "notes": ["The calculation keeps the crystal's symmetry, so it could miss a gap that needs orbitals or charges to order, or atoms to pair.", "The remaining notes are on the crystal's structure and ground state.", "r²SCAN binds trivalent Yb too weakly, by about 0.6 eV for each Yb atom beyond its usual error, and divalent YbCl₂ by 0.4, in our tests against measurement. It also puts Yb's filled 4f levels too high, which narrows the gap of a compound of divalent Yb or closes it.", "r²SCAN+rVV10 can give a metal moments that are too large, or that the real one lacks, and can choose the wrong order."], "caution": "Some of these results are doubtful; see the notes after them.", "structure": {"cell": {"a": 6.217, "b": 4.143, "c": 7.646, "beta": 92.13}, "sites": [["Yb", "1a", 0, 0, 0], ["In", "1f", 0, 0.5, 0.5], ["Br", "2m", 0.2599, 0, 0.3067], ["Br", "2n", 0.2494, 0.5, 0.8543]], "relaxed_in": "r²SCAN+rVV10", "starting_structure": "a calculated one from the Alexandria database"}, "values": {"band_gap_eV": 0.0, "sizes_of_the_largest_moments_within_atomic_spheres_μB": {"Yb": 0.64, "In": 0.12}}, "ground_state": {"method": "r²SCAN+rVV10", "program": "dft", "energy_above_hull_meV_per_atom": 71, "band_gap_eV": 0.0, "band_gap_with_spin_orbit_eV": 0.0, "magnetic_order": "antiferromagnetic", "kind_of_order_is_decided_in_this_method": false}, "notes_on_the_results": {"notes": ["The moments change markedly in HSE06: one on Yb is 0.64 μB and has turned over, against 0.46 μB in r²SCAN+rVV10.", "HSE06's run for the gap ends with other moments than the ground state's: the net moment per formula unit goes from 0.00 to 1.00 μB.", "The remaining notes are on the crystal's structure and ground state.", "The magnetic order is undecided, since the lowest states are too close to rank with confidence.", "With an open 4f shell on Yb, the crystal may really have a gap: in our tests r²SCAN left none in NaYbS₂, to which HSE06 gave 2.2 eV."]}, "run_times": {"this_property": ["HSE06 single point with band energies, with its SCF unconverged (12 atoms, 48 k-points, bands at 12 k-points, spin-polarised): 5.9 min on 32 vCPUs (Intel Xeon).", "HSE06 single point with band energies (12 atoms, 48 k-points, bands at 12 k-points, spin-polarised): 49 min on 32 vCPUs (Intel Xeon).", "Together these used 29 vCPU-hours."]}}